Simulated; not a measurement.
{"formula": "Na3MoH8", "space_group": "I-42m", "property": "magnetic ground state among collinear orders", "method": {"name": "r²SCAN", "program": "dft", "known_error": "On insulators without a U in our tests, it told rightly whether a magnet has a net moment or is an antiferromagnet in 124 of 135, missed measured ordered moments by 0.4 μB on average, and gave an order to 9 of 22 that really have none. Its competing phases and elements may have used any of our builds. Put on one zero, their energies agreed within 0.13 meV per atom in nine of ten, but about one magnetic run in fifty ended in another state."}, "notes": ["The moments are spins alone, and a site's is that within a sphere whose radius is about 0.4 of its atom's shortest bond."], "caution": "Some of these results are doubtful; see the notes after them.", "values": {"magnetic_order": "antiferromagnetic", "kind_of_order_is_decided_in_this_method": true, "net_moment_μB_per_formula_unit": 0.0, "site_moments_μB": {"Mo": [0.37, -0.37]}, "list_of_orders": [{"order": "the ground state's order (spins opposed in all of the Mo–Mo pairs at 5.55 Å and half at 5.63 Å)", "energy_meV_per_magnetic_atom": -10.2}, {"order": "spins opposed in half of the Mo–Mo pairs at 5.55 Å and half at 5.63 Å", "energy_meV_per_magnetic_atom": -5.8}, {"order": "spins opposed in none of the Mo–Mo pairs at 5.55 Å and all at 5.63 Å", "energy_meV_per_magnetic_atom": -2.4}, {"order": "parallel spins", "energy_meV_per_magnetic_atom": 0}]}, "structure": {"cell": {"a": 5.554, "c": 8.073}, "sites": [["Na", "2a", 0, 0, 0], ["Na", "4d", 0, 0.5, 0.25], ["Mo", "2b", 0, 0, 0.5], ["H", "8i", 0.122, 0.122, 0.3201], ["H", "8i", 0.2197, 0.2197, 0.5589]], "relaxed_in": "r²SCAN", "starting_structure": "a calculated one from the Alexandria database"}, "ground_state": {"method": "r²SCAN", "program": "dft", "energy_above_hull_meV_per_atom": 0}, "notes_on_the_results": {"notes": ["By their coarse meshes of k-points, the list's energies can be several meV off.", "Spins are opposed in all of the Mo–Mo pairs at 5.55 Å and in half at 5.63 Å. The spins form alternating (110) layers, 3.9 Å apart.", "This is the lowest state found from five collinear starts. The list's distances and energies, per Mo, are from rougher runs with fewer k-points, on the structure relaxed from parallel spins. With the full k-points, and relaxed only where that promised a gain, this state lies 10.1 meV per Mo below parallel spins. Relaxing this order promised next to no gain, so its structure is the one to which the parallel start relaxed. The list leaves out the state without moments, which lies at +415.", "Without a U, the gap in r²SCAN of a compound with moments on an open d shell can be several times too narrow."]}}